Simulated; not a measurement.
{"formula": "Sc6NpO12", "space_group": "R-3", "property": "magnetic ground state among collinear orders", "method": {"name": "r²SCAN+U (U = 1 eV on Np)", "program": "dft", "known_error": "Our tests don't give its error for the magnetic order of a compound of Np or Pu, and it can choose the wrong order, or give one to a crystal that really has none."}, "notes": ["The moments are spins alone, and a site's is that within a sphere whose radius is about 0.4 of its atom's shortest bond.", "A label such as O1 counts that element's sites, in the structure's order.", "The values with spin–orbit coupling rest on a further run, with no atom moved and the spins started along c. All the others leave it out. A small change in an actinide's spin doesn't show that the coupling matters little.", "The moments on neptunium are the spins alone, without the orbital moment, which opposes the spin and is usually as large or larger. The real moments on neptunium, and their order, may be quite different, or they may vanish.", "With spin–orbit coupling a gap in r²SCAN+U is usually too narrow, so it needn't be nearer the real one than the gap without."], "caution": "Some of these results are doubtful; see the notes after them.", "structure": {"cell": {"a": 9.407, "c": 8.795}, "sites": [["Sc", "18f", 0.0286, 0.2455, 0.6362], ["Np", "3a", 0, 0, 0], ["O", "18f", 0.0211, 0.1956, 0.8778], ["O", "18f", 0.0227, 0.2137, 0.3925]], "relaxed_in": "r²SCAN+U (U = 1 eV on Np)", "starting_structure": "a calculated one from the Alexandria database"}, "values": {"magnetic_order": "ferromagnetic", "kind_of_order_is_decided_in_this_method": false, "net_moment_μB_per_formula_unit": 1.0, "magnetisation_T": 0.052, "site_moments_μB": {"Np": 1.04, "O1": -0.05}, "with_spin_orbit": {"sizes_of_spin_moments_μB": {"Np": 0.96}, "net_spin_moment_μB_per_formula_unit": 0.94}, "without_it_on_the_same_k_points": {"sizes_of_spin_moments_μB": {"Np": 1.04}, "net_spin_moment_μB_per_formula_unit": 1.0}, "list_of_orders": [{"order": "parallel spins", "energy_meV_per_magnetic_atom": 0}, {"order": "spins opposed in all of the Np–Np pairs at 6.17 Å", "energy_meV_per_magnetic_atom": 0.1}, {"order": "spins opposed in 1/3 of the Np–Np pairs at 6.17 Å", "energy_meV_per_magnetic_atom": 0.1}, {"order": "spins opposed in 2/3 of the Np–Np pairs at 6.17 Å", "energy_meV_per_magnetic_atom": 0.1}]}, "ground_state": {"method": "r²SCAN+U", "program": "dft", "energy_above_hull_meV_per_atom": 0}, "notes_on_the_results": {"notes": ["By their coarse meshes of k-points, the list's energies can be several meV off.", "The lowest orders that were compared lie within 1 meV per magnetic atom of each other, so in this method the crystal would order only below about 10 K, if at all, unless other pairs of spins couple more strongly.", "The magnetic order is undecided, since the lowest states are too close to rank with confidence. One of them has opposed spins and no net moment, and the values are for another.", "This is the lowest state found from five collinear starts. The list's distances and energies, per Np, are from rougher runs with fewer k-points, on the structure relaxed from parallel spins. With the full k-points, and relaxed only where that promised a gain, the best other state lies 0.2 meV per Np higher. The gap depends on the order: in r²SCAN+U and on the same k-points, another state, with opposed spins and no net moment, has a gap that is 0.08 eV wider. The list leaves out the state without moments, which lies at +900.", "The electrons with a U may settle in several states, and this is the lowest that a search found in this cell."]}}